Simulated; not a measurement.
{"series": "Wet etching of Ge(OH)₃–SnH₃, with 3 further water molecules", "what_changes": "the etchant", "about": "These values are gathered from the members' own records, and the series may have further members that aren't given here. A pair of members is compared in the methods that have both. The methods disagree on it if two put it in opposite orders, each by more than any stated margin, and it's otherwise too close to tell if one is within that margin. Signs are counted likewise. A percentage is null where the mean size is within the margin. Agreement between methods doesn't show that they're right.", "quantities": [{"quantity": "the free-energy barrier at 25 °C, in kJ/mol, as the largest rise from the separate reactants, their complex or an intermediate", "methods_and_checks": ["Each cluster is a free molecule, whose name gives the bond that breaks after a dash, or as atoms 1 and 2 of its SMILES, and one step's rate isn't a film's etch rate. The functionals' values are def2-TZVPD single points by PySCF 2.15.1, in SMD water unless another continuum is named, on B3LYP-D4's structures, which a learned potential proposed, and with B3LYP-D4's vibrations. Any CCSD(T) is Psi4 1.11's DLPNO, with MP2's correction to the basis limit and ωB97M-V's solvation. The separate reactants are the cluster alone, and the etchant with its waters, each at 1 mol/L but for water, which is pure. Every method's barrier is along the path whose top is the lowest found by ωB97M-V, though it may start from a minimum beside that path, and every method's highest free energy is on that same path, which needn't be the lowest by the other methods. These calculations missed their check against measurements. ωB97M-V's barriers are 13 kJ/mol (17%) off on average for molecules in water, and order 49 of 53 clearly different pairs rightly, but its differences are about as far off as the measured ones are large. Against films' etch rates it's 27 kJ/mol (30%) off for Si, Ge and their compounds, and 44 (54%) too low for metals' oxides. It orders only 24 of 35 clear pairs of films rightly, and wrongly makes nitride faster than silica in dilute HF, and Ge slower than Si in H₂O₂.", {"for": ["OH⁻"], "about": "Water's own path also runs in such a bath, so a barrier above water's doesn't mean that this etchant slows the step."}, {"for": ["H₂O₂, as an oxidant", "HO₂⁻, as an oxidant", "peracetic acid, as an oxidant"], "about": "In our oxidations by peroxides, ωB97M-V is on average 14 kJ/mol (about 12% of the barrier) above CCSD(T) at 100 highest saddles whose O–O is over 1.7 Å, by up to 49, but on average level with it at 292 shorter ones. So a barrier with a long O–O is probably too high, and its choice between two mechanisms with unlike O–O lengths is unreliable."}, {"for": ["H₂O₂, as an oxidant", "HO₂⁻, as an oxidant", "peracetic acid, as an oxidant"], "about": "The products' complex is the lowest oxidised form that was found, which may lie further steps beyond the last saddle."}], "members": [{"member": "water", "note": "Associative.", "ωB97M-V": 136.9, "PBE0-D3(BJ)": 126.8, "r²SCAN-D4": 116.0, "LC-ωPBE-D3(BJ)": 141.1, "ωB97M-V in C-PCM": 135.1}, {"member": "OH⁻", "note": "Associative.", "ωB97M-V": 75.5, "PBE0-D3(BJ)": 70.9, "r²SCAN-D4": 56.9, "LC-ωPBE-D3(BJ)": 82.9, "ωB97M-V in C-PCM": 56.6}, {"member": "HF", "note": "Associative. Its record lists a doubt.", "ωB97M-V": 135.0, "PBE0-D3(BJ)": 127.4, "r²SCAN-D4": 117.5, "LC-ωPBE-D3(BJ)": 144.6, "ωB97M-V in C-PCM": 132.6}, {"member": "F⁻", "note": "Associative.", "ωB97M-V": 108.1, "PBE0-D3(BJ)": 109.4, "r²SCAN-D4": 86.6, "LC-ωPBE-D3(BJ)": 120.0, "ωB97M-V in C-PCM": 78.6}, {"member": "HF₂⁻", "note": "Associative.", "ωB97M-V": 119.6, "PBE0-D3(BJ)": 116.9, "r²SCAN-D4": 101.3, "LC-ωPBE-D3(BJ)": 140.5, "ωB97M-V in C-PCM": 96.5}, {"member": "H₂O₂, as an oxidant", "note": "Oxidation in several steps.", "ωB97M-V": 129.2, "PBE0-D3(BJ)": 105.7, "r²SCAN-D4": 68.1, "LC-ωPBE-D3(BJ)": 153.0, "ωB97M-V in C-PCM": 115.0}, {"member": "HO₂⁻, as an oxidant", "note": "Oxidation in several steps.", "ωB97M-V": 72.2, "PBE0-D3(BJ)": 63.1, "r²SCAN-D4": 24.4, "LC-ωPBE-D3(BJ)": 101.5, "ωB97M-V in C-PCM": 53.6}, {"member": "peracetic acid, as an oxidant", "note": "Oxidation in several steps. Its record lists a doubt.", "ωB97M-V": 97.0, "PBE0-D3(BJ)": 81.9, "r²SCAN-D4": 69.1, "LC-ωPBE-D3(BJ)": 118.2, "ωB97M-V in C-PCM": 88.4}], "agreement": {"margin": 4.0, "all methods": {"on_each_member's_sign": {"agree": 8, "disagree": 0}, "on_each_pair's_order": {"agree": 19, "disagree": 6, "too_close_to_tell": 3}}, "PBE0-D3(BJ) against ωB97M-V": {"on_each_member's_sign": {"agree": 8, "disagree": 0}, "on_each_pair's_order": {"agree": 24, "disagree": 1, "too_close_to_tell": 3}, "mean_difference": -8.92, "mean_absolute_difference_as_percent_of_the_mean_size": 8.5, "mean_absolute_difference_in_changes_between_members_as_percent_of_their_mean_size": 29.5}, "r²SCAN-D4 against ωB97M-V": {"on_each_member's_sign": {"agree": 8, "disagree": 0}, "on_each_pair's_order": {"agree": 23, "disagree": 2, "too_close_to_tell": 3}, "mean_difference": -29.2, "mean_absolute_difference_as_percent_of_the_mean_size": 26.7, "mean_absolute_difference_in_changes_between_members_as_percent_of_their_mean_size": 56.1}, "LC-ωPBE-D3(BJ) against ωB97M-V": {"on_each_member's_sign": {"agree": 8, "disagree": 0}, "on_each_pair's_order": {"agree": 22, "disagree": 2, "too_close_to_tell": 4}, "mean_difference": 16.0, "mean_absolute_difference_as_percent_of_the_mean_size": 14.7, "mean_absolute_difference_in_changes_between_members_as_percent_of_their_mean_size": 35.1}, "ωB97M-V in C-PCM against ωB97M-V": {"on_each_member's_sign": {"agree": 8, "disagree": 0}, "on_each_pair's_order": {"agree": 25, "disagree": 1, "too_close_to_tell": 2}, "mean_difference": -14.6, "mean_absolute_difference_as_percent_of_the_mean_size": 13.4, "mean_absolute_difference_in_changes_between_members_as_percent_of_their_mean_size": 38.8}}}, {"quantity": "the path's highest free energy above the separate reactants at 25 °C, in kJ/mol", "methods_and_checks": ["Each cluster is a free molecule, whose name gives the bond that breaks after a dash, or as atoms 1 and 2 of its SMILES, and one step's rate isn't a film's etch rate. The functionals' values are def2-TZVPD single points by PySCF 2.15.1, in SMD water unless another continuum is named, on B3LYP-D4's structures, which a learned potential proposed, and with B3LYP-D4's vibrations. Any CCSD(T) is Psi4 1.11's DLPNO, with MP2's correction to the basis limit and ωB97M-V's solvation. The separate reactants are the cluster alone, and the etchant with its waters, each at 1 mol/L but for water, which is pure. Every method's barrier is along the path whose top is the lowest found by ωB97M-V, though it may start from a minimum beside that path, and every method's highest free energy is on that same path, which needn't be the lowest by the other methods. These calculations missed their check against measurements. ωB97M-V's barriers are 13 kJ/mol (17%) off on average for molecules in water, and order 49 of 53 clearly different pairs rightly, but its differences are about as far off as the measured ones are large. Against films' etch rates it's 27 kJ/mol (30%) off for Si, Ge and their compounds, and 44 (54%) too low for metals' oxides. It orders only 24 of 35 clear pairs of films rightly, and wrongly makes nitride faster than silica in dilute HF, and Ge slower than Si in H₂O₂.", {"for": ["OH⁻"], "about": "Water's own path also runs in such a bath, so a barrier above water's doesn't mean that this etchant slows the step."}, {"for": ["H₂O₂, as an oxidant", "HO₂⁻, as an oxidant", "peracetic acid, as an oxidant"], "about": "In our oxidations by peroxides, ωB97M-V is on average 14 kJ/mol (about 12% of the barrier) above CCSD(T) at 100 highest saddles whose O–O is over 1.7 Å, by up to 49, but on average level with it at 292 shorter ones. So a barrier with a long O–O is probably too high, and its choice between two mechanisms with unlike O–O lengths is unreliable."}, {"for": ["H₂O₂, as an oxidant", "HO₂⁻, as an oxidant", "peracetic acid, as an oxidant"], "about": "The products' complex is the lowest oxidised form that was found, which may lie further steps beyond the last saddle."}], "members": [{"member": "water", "ωB97M-V": 136.9, "PBE0-D3(BJ)": 126.8, "r²SCAN-D4": 116.0, "LC-ωPBE-D3(BJ)": 141.1, "ωB97M-V in C-PCM": 135.1}, {"member": "OH⁻", "ωB97M-V": 75.5, "PBE0-D3(BJ)": 70.9, "r²SCAN-D4": 56.9, "LC-ωPBE-D3(BJ)": 82.9, "ωB97M-V in C-PCM": 56.6}, {"member": "HF", "ωB97M-V": 135.0, "PBE0-D3(BJ)": 127.4, "r²SCAN-D4": 117.5, "LC-ωPBE-D3(BJ)": 144.6, "ωB97M-V in C-PCM": 132.6}, {"member": "F⁻", "ωB97M-V": 108.1, "PBE0-D3(BJ)": 109.4, "r²SCAN-D4": 86.6, "LC-ωPBE-D3(BJ)": 120.0, "ωB97M-V in C-PCM": 78.6}, {"member": "HF₂⁻", "ωB97M-V": 119.6, "PBE0-D3(BJ)": 116.9, "r²SCAN-D4": 101.3, "LC-ωPBE-D3(BJ)": 140.5, "ωB97M-V in C-PCM": 96.5}, {"member": "H₂O₂, as an oxidant", "ωB97M-V": 129.2, "PBE0-D3(BJ)": 105.7, "r²SCAN-D4": 68.1, "LC-ωPBE-D3(BJ)": 153.0, "ωB97M-V in C-PCM": 115.0}, {"member": "HO₂⁻, as an oxidant", "ωB97M-V": 72.2, "PBE0-D3(BJ)": 63.1, "r²SCAN-D4": 24.4, "LC-ωPBE-D3(BJ)": 101.5, "ωB97M-V in C-PCM": 53.6}, {"member": "peracetic acid, as an oxidant", "ωB97M-V": 97.0, "PBE0-D3(BJ)": 81.9, "r²SCAN-D4": 69.1, "LC-ωPBE-D3(BJ)": 118.2, "ωB97M-V in C-PCM": 88.4}], "agreement": {"margin": 4.0, "all methods": {"on_each_member's_sign": {"agree": 8, "disagree": 0}, "on_each_pair's_order": {"agree": 19, "disagree": 6, "too_close_to_tell": 3}}, "PBE0-D3(BJ) against ωB97M-V": {"on_each_member's_sign": {"agree": 8, "disagree": 0}, "on_each_pair's_order": {"agree": 24, "disagree": 1, "too_close_to_tell": 3}, "mean_difference": -8.92, "mean_absolute_difference_as_percent_of_the_mean_size": 8.5, "mean_absolute_difference_in_changes_between_members_as_percent_of_their_mean_size": 29.5}, "r²SCAN-D4 against ωB97M-V": {"on_each_member's_sign": {"agree": 8, "disagree": 0}, "on_each_pair's_order": {"agree": 23, "disagree": 2, "too_close_to_tell": 3}, "mean_difference": -29.2, "mean_absolute_difference_as_percent_of_the_mean_size": 26.7, "mean_absolute_difference_in_changes_between_members_as_percent_of_their_mean_size": 56.1}, "LC-ωPBE-D3(BJ) against ωB97M-V": {"on_each_member's_sign": {"agree": 8, "disagree": 0}, "on_each_pair's_order": {"agree": 22, "disagree": 2, "too_close_to_tell": 4}, "mean_difference": 16.0, "mean_absolute_difference_as_percent_of_the_mean_size": 14.7, "mean_absolute_difference_in_changes_between_members_as_percent_of_their_mean_size": 35.1}, "ωB97M-V in C-PCM against ωB97M-V": {"on_each_member's_sign": {"agree": 8, "disagree": 0}, "on_each_pair's_order": {"agree": 25, "disagree": 1, "too_close_to_tell": 2}, "mean_difference": -14.6, "mean_absolute_difference_as_percent_of_the_mean_size": 13.4, "mean_absolute_difference_in_changes_between_members_as_percent_of_their_mean_size": 38.8}}}, {"quantity": "the free energy of the whole reaction with the neutral reagent, between separate molecules with no explicit water at 25 °C, in kJ/mol", "methods_and_checks": ["Each cluster is a free molecule, whose name gives the bond that breaks after a dash, or as atoms 1 and 2 of its SMILES, and one step's rate isn't a film's etch rate. The functionals' values are def2-TZVPD single points by PySCF 2.15.1, in SMD water unless another continuum is named, on B3LYP-D4's structures, which a learned potential proposed, and with B3LYP-D4's vibrations. Any CCSD(T) is Psi4 1.11's DLPNO, with MP2's correction to the basis limit and ωB97M-V's solvation. The separate reactants are the cluster alone, and the etchant with its waters, each at 1 mol/L but for water, which is pure.", "Against eight measured equilibria, ωB97M-V's net reactions are 28 kJ/mol (109%) too favourable for the four in which HF replaces a borate's OH, and 6 (47%) off on average for the rest.", {"for": ["HF"], "about": "Against the NBS tables (Wagman et al., J. Phys. Chem. Ref. Data 11, Suppl. 2, 1982), ωB97M-V in SMD hydrates a lone HF 14 kJ/mol (43%) too weakly, and a water 4 kJ/mol (16%) too strongly, which by itself makes the side with HF too high."}], "members": [{"member": "water", "ωB97M-V": 2.7, "PBE0-D3(BJ)": 12.8, "r²SCAN-D4": 2.5, "LC-ωPBE-D3(BJ)": 2.1, "CCSD(T)": 7.1, "ωB97M-V in C-PCM": -9.0}, {"member": "HF", "ωB97M-V": -19.3, "PBE0-D3(BJ)": -7.8, "r²SCAN-D4": -21.0, "LC-ωPBE-D3(BJ)": -19.7, "CCSD(T)": -11.5, "ωB97M-V in C-PCM": -28.1}, {"member": "H₂O₂, as an oxidant", "ωB97M-V": -353.6, "PBE0-D3(BJ)": -337.8, "r²SCAN-D4": -350.5, "LC-ωPBE-D3(BJ)": -356.7, "CCSD(T)": -367.2, "ωB97M-V in C-PCM": -356.6}, {"member": "peracetic acid, as an oxidant", "ωB97M-V": -357.0, "PBE0-D3(BJ)": -338.8, "r²SCAN-D4": -344.4, "LC-ωPBE-D3(BJ)": -361.1, "CCSD(T)": -367.8, "ωB97M-V in C-PCM": -358.0}], "agreement": {"margin": 4.0, "all methods": {"on_each_member's_sign": {"agree": 3, "disagree": 1}, "on_each_pair's_order": {"agree": 5, "disagree": 1}}, "PBE0-D3(BJ) against ωB97M-V": {"on_each_member's_sign": {"agree": 3, "disagree": 0, "too_close_to_tell": 1}, "on_each_pair's_order": {"agree": 5, "disagree": 0, "too_close_to_tell": 1}, "mean_difference": 13.9, "mean_absolute_difference_as_percent_of_the_mean_size": 7.6, "mean_absolute_difference_in_changes_between_members_as_percent_of_their_mean_size": 2.0}, "r²SCAN-D4 against ωB97M-V": {"on_each_member's_sign": {"agree": 3, "disagree": 0, "too_close_to_tell": 1}, "on_each_pair's_order": {"agree": 5, "disagree": 0, "too_close_to_tell": 1}, "mean_difference": 3.45, "mean_absolute_difference_as_percent_of_the_mean_size": 2.4, "mean_absolute_difference_in_changes_between_members_as_percent_of_their_mean_size": 3.3}, "LC-ωPBE-D3(BJ) against ωB97M-V": {"on_each_member's_sign": {"agree": 3, "disagree": 0, "too_close_to_tell": 1}, "on_each_pair's_order": {"agree": 5, "disagree": 0, "too_close_to_tell": 1}, "mean_difference": -2.05, "mean_absolute_difference_as_percent_of_the_mean_size": 1.1, "mean_absolute_difference_in_changes_between_members_as_percent_of_their_mean_size": 1.0}, "CCSD(T) against ωB97M-V": {"on_each_member's_sign": {"agree": 3, "disagree": 0, "too_close_to_tell": 1}, "on_each_pair's_order": {"agree": 5, "disagree": 0, "too_close_to_tell": 1}, "mean_difference": -3.05, "mean_absolute_difference_as_percent_of_the_mean_size": 5.0, "mean_absolute_difference_in_changes_between_members_as_percent_of_their_mean_size": 5.6}, "ωB97M-V in C-PCM against ωB97M-V": {"on_each_member's_sign": {"agree": 3, "disagree": 0, "too_close_to_tell": 1}, "on_each_pair's_order": {"agree": 5, "disagree": 0, "too_close_to_tell": 1}, "mean_difference": -6.12, "mean_absolute_difference_as_percent_of_the_mean_size": 3.3, "mean_absolute_difference_in_changes_between_members_as_percent_of_their_mean_size": 2.7}}}]}